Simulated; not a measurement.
{"formula": "Ag3Br2Cl3", "space_group": "Cm", "property": "electric field gradients and quadrupole couplings", "method": {"name": "r²SCAN+rVV10", "program": "dft", "known_error": "In our tests on 74 crystals, 83 quadrupole couplings of various elements lay typically 10% from the measured ones, and within 25% four times in five, though small ones can be far off."}, "notes": ["The gradients are for atoms at rest. Vzz is the tensor's principal value of largest size. A coupling is the size of eQVzz/h, for the isotope's tabulated quadrupole moment Q (Stone, IAEA, INDC(NDS)-0833, 2021). A site's number counts its element's sites in the structure's order."], "caution": "Some of these results are doubtful; see the notes after them.", "values": {"sites": {"Ag1": {"Vzz_1e21_V_per_m2": 3.47, "asymmetry": 0.94}, "Ag2": {"Vzz_1e21_V_per_m2": 2.89, "asymmetry": 0.62}, "Ag3": {"Vzz_1e21_V_per_m2": 3.38, "asymmetry": 0.42}, "Ag4": {"Vzz_1e21_V_per_m2": -2.54, "asymmetry": 0.51}, "Ag5": {"Vzz_1e21_V_per_m2": 3.71, "asymmetry": 0.55}, "Ag6": {"Vzz_1e21_V_per_m2": -2.93, "asymmetry": 0.84}, "Br1": {"Vzz_1e21_V_per_m2": -15.0, "asymmetry": 0.43, "isotope": "79Br", "quadrupole_coupling_size_MHz": 112, "highest_NQR_line_MHz": 57.5}, "Br2": {"Vzz_1e21_V_per_m2": -15.4, "asymmetry": 0.5, "isotope": "79Br", "quadrupole_coupling_size_MHz": 115, "highest_NQR_line_MHz": 59.7}, "Br3": {"Vzz_1e21_V_per_m2": -16.3, "asymmetry": 0.29, "isotope": "79Br", "quadrupole_coupling_size_MHz": 122, "highest_NQR_line_MHz": 61.9}, "Br4": {"Vzz_1e21_V_per_m2": -42.4, "asymmetry": 0.84, "isotope": "79Br", "quadrupole_coupling_size_MHz": 317, "highest_NQR_line_MHz": 176}, "Cl1": {"Vzz_1e21_V_per_m2": 18.1, "asymmetry": 0.19, "Vzz_axis": "along c", "isotope": "35Cl", "quadrupole_coupling_size_MHz": 35.8, "highest_NQR_line_MHz": 18.0}, "Cl2": {"Vzz_1e21_V_per_m2": -7.2, "asymmetry": 0.85, "Vzz_axis": "along b", "isotope": "35Cl", "quadrupole_coupling_size_MHz": 14.2, "highest_NQR_line_MHz": 7.91}, "Cl3": {"Vzz_1e21_V_per_m2": 19.1, "asymmetry": 0.23, "Vzz_axis": "along c", "isotope": "35Cl", "quadrupole_coupling_size_MHz": 37.7, "highest_NQR_line_MHz": 19.0}, "Cl4": {"Vzz_1e21_V_per_m2": -17.5, "asymmetry": 0.94, "Vzz_axis": "along b", "isotope": "35Cl", "quadrupole_coupling_size_MHz": 34.6, "highest_NQR_line_MHz": 19.7}, "Cl5": {"Vzz_1e21_V_per_m2": -17.9, "asymmetry": 0.54, "Vzz_axis": "along b", "isotope": "35Cl", "quadrupole_coupling_size_MHz": 35.4, "highest_NQR_line_MHz": 18.5}, "Cl6": {"Vzz_1e21_V_per_m2": -17.9, "asymmetry": 0.63, "Vzz_axis": "along b", "isotope": "35Cl", "quadrupole_coupling_size_MHz": 35.4, "highest_NQR_line_MHz": 18.9}}}, "structure": {"cell": {"a": 11.3, "b": 6.051, "c": 12.069, "beta": 91.05}, "sites": [["Ag", "2a", 0, 0, 0], ["Ag", "2a", -0.0019, 0, 0.6176], ["Ag", "2a", 0.0598, 0, 0.3077], ["Ag", "2a", 0.6103, 0, 0.8079], ["Ag", "2a", 0.6584, 0, 0.5007], ["Ag", "2a", 0.6694, 0, 0.1132], ["Br", "2a", 0.1933, 0, 0.1288], ["Br", "2a", 0.4717, 0, 0.6275], ["Br", "2a", 0.477, 0, 0.9842], ["Br", "2a", 0.8758, 0, 0.4328], ["Cl", "2a", 0.0805, 0, 0.8096], ["Cl", "2a", 0.1757, 0, 0.4876], ["Cl", "2a", 0.5859, 0, 0.3061], ["Cl", "2a", 0.7841, 0, 0.935], ["Cl", "2a", 0.7762, 0, 0.6765], ["Cl", "2a", 0.8888, 0, 0.1764]], "relaxed_in": "r²SCAN+rVV10", "starting_structure": "a calculated one from the Alexandria database"}, "ground_state": {"method": "r²SCAN+rVV10", "program": "dft", "energy_above_hull_meV_per_atom": 37, "magnetic_order": "none"}, "notes_on_the_results": {"notes": ["By Löwdin's projections, Cl1's p orbital along the axis of Vzz holds 1.67 electrons, and the two across it 1.94 each on average; Cl3's p orbital along the axis of Vzz holds 1.66 electrons, and the two across it 1.94 each on average; Cl6's p orbital along the axis of Vzz holds 1.99 electrons, and the two across it 1.72 each on average. These counts move charge from anions to cations, so they compare only between sites with like neighbours, and to about 0.03 electron. In our tests such counts followed large changes of a gradient, but not always those of about 10%.", "Where the asymmetry is near 1, Vzz's sign and axis say little.", "The remaining notes are on the crystal's structure and ground state.", "The crystal's relaxation moved far from the starting structure.", "Another structure of this formula, one from Alexandria in space group Cm too but with its atoms arranged differently, lies 9 meV per atom below the crystal.", "In r²SCAN+rVV10, a gap as narrow as this crystal's is often half the real one, or less."]}, "run_times": {"this_property": ["r²SCAN+rVV10 single point with electric field gradients (16 atoms, 96 k-points): 31 s on 16 vCPUs (Intel Xeon).", "r²SCAN+rVV10 single point (16 atoms, 96 k-points): 46 s on 16 vCPUs (Intel Xeon).", "Together these used 21 vCPU-minutes."]}}